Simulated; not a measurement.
{"formula": "Li2ScPuSe4", "space_group": "P2/m", "property": "effective masses", "method": {"name": "r²SCAN without spin–orbit coupling or phonons, as the bare bands' conductivity masses, averaged over each edge's carriers at 300 K", "program": "The DFT code and BoltzTraP2 26.3.1", "known_error": "We have no test on magnets or on bands as narrow as its electrons', whose masses depend strongly on the functional, and whose real carriers often hop as small polarons."}, "notes": ["A carrier's mass is the harmonic mean over directions.", "The distance to the next band is the least at one k-point, among the states within 0.1 eV of the edge.", "A density-of-states mass is that of one band with both spins which would hold as many carriers.", "The moments are held in their order, which a real crystal may have lost at 300 K. Another order, even of nearly the same energy, can halve or double a heavy mass.", "Values are capped at 50 mₑ. A heavier mass is only rough, and the interpolation's noise can make it far too light.", "In reality an actinide's 5f bands are much changed by spin–orbit coupling and by correlation, which are left out, so the figures for any edge that is made of them are only a rough guide.", "Coordinates of k are in the reciprocal axes of the conventional cell.", "The remaining notes are on the crystal's structure and ground state.", "A partly filled 5f shell has several states in r²SCAN, and a calculation can end in one that is up to 0.1 eV per atom above the lowest, with another gap and another ranking of the magnetic orders.", "r²SCAN puts the filled 5f levels of plutonium too high and the empty ones too low, so the real gap may be much wider than r²SCAN's.", "With spin–orbit coupling a gap in r²SCAN is usually too narrow, so it needn't be nearer the real one than the gap without.", "r²SCAN can choose the wrong magnetic order, or give one to a crystal that really has none."], "caution": "Some of these results are doubtful; see the notes after them.", "values": {"electron_mass_mₑ": 15, "electron_masses_by_direction_mₑ": {"along b": 7.6, "at 3° from c": 16, "at 3° from the normal to the bc plane": "over 50"}, "electron_density_of_states_mass_mₑ": 13, "effective_density_of_conduction_states_at_300_K_per_cm3": 1.2e+21, "conduction_bottom_at": "zone-boundary point k = (0, 0.5, 0.5)", "distance_to_the_next_conduction_band_of_its_spin_eV": 0.08, "distance_to_the_conduction_bottom_of_the_other_spin_eV": 0.34, "hole_mass_mₑ": 0.58, "hole_masses_by_direction_mₑ": {"along b": 0.26, "at 2° from c": 0.78, "at 2° from the normal to the bc plane": 17}, "hole_density_of_states_mass_mₑ": 1.1, "effective_density_of_valence_states_at_300_K_per_cm3": 2.9e+19, "valence_top_at": "Γ", "distance_to_the_next_valence_band_of_its_spin_eV": 0.33, "distance_to_the_valence_top_of_the_other_spin_eV": 1.19}, "structure": {"cell": {"a": 6.841, "b": 4.027, "c": 6.965, "beta": 109.9}, "sites": [["Li", "1a", 0, 0, 0], ["Li", "1f", 0, 0.5, 0.5], ["Sc", "1e", 0.5, 0.5, 0], ["Pu", "1g", 0.5, 0, 0.5], ["Se", "2m", 0.2564, 0, 0.766], ["Se", "2n", 0.248, 0.5, 0.2319]], "relaxed_in": "r²SCAN", "starting_structure": "a calculated one from the Alexandria database"}, "ground_state": {"method": "r²SCAN", "program": "dft", "energy_above_hull_meV_per_atom": 19, "magnetic_order": "ferromagnetic", "kind_of_order_is_decided_in_this_method": false}, "notes_on_the_results": {"notes": ["Electrons, whose edge lies at the zone-boundary point k = (0, 0.5, 0.5): 7.61 mₑ along b, 16.2 at 3° from c and 82 at 3° from the normal to the bc plane, with a harmonic mean of 14.6. Their density-of-states mass, that of one band with both spins which would hold as many carriers as all their valleys do, is 12.9 mₑ. At the edge's own wavevector, the next band of its spin lies 0.27 eV higher. Among the states within 0.1 eV of the edge, that vertical distance falls to about 0.08 eV. The other spin's edge lies about 0.34 eV higher.", "HSE06 puts the conduction bottom at zone-boundary point k = (0.5, 0.5, −0.5), so the electrons' masses may differ from these.", "The gap of these bands, 0.53 eV, is well under HSE06's, 1.39, so a light band's mass is probably too light.", "The remaining notes are on the crystal's structure and ground state.", "The ground state's moments on plutonium are the spins alone, without the orbital moments that spin–orbit coupling brings. The real moments on plutonium, and their order, may be quite different, or they may vanish.", "The magnetic order is undecided, since the lowest states are too close to rank with confidence.", "The gap depends on the order: in r²SCAN and on the same k-points, another state, with opposed spins and no net moment, has a gap that is 0.31 eV wider."]}, "run_times": {"this_property": ["r²SCAN single point with band energies, 6 runs (8 atoms, 240 k-points, spin-polarised): from 40 s (bands at 2 k-points) to 84 s (bands at 254 k-points) on 16 vCPUs (Intel Xeon), summing to 5.6 min.", "BoltzTraP2, band interpolation and Boltzmann transport (8 atoms, 9 bands, 599 irreducible k-points): 7 s on 4 vCPUs (AMD EPYC).", "Together these used 90 vCPU-minutes."]}}